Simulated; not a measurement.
{"material": "amorphous Al₇₆Ta₂₄ oxide", "family": "amorphous high-κ oxides", "design": {"base": "Al", "second": "Ta", "second_percent": 24, "third": null, "third_percent": 0, "fourth": null, "fourth_percent": 0, "nitrogen": 0}, "nominal_atomic_percent": {"Al": 27.74, "O": 63.5, "Ta": 8.76}, "method": "One cell of this glass, which learned potentials quenched from the melt and DFT then relaxed. One cell's values scatter about the glass's. Springs kept the hot anions from pairing. So fast a quench leaves more disorder than a real glass has, and the composition may really crystallise or unmix. VASP then calculated the cells in r²SCAN+rVV10 at one k-point, without spin. A cell counts as relaxed if no force is over 0.15 eV/Å. A learned potential proposes how the ions follow a strain or a field, and directions in which it slides are pinned. That can leave one cell's modulus a fifth too high. The moduli are Voigt's averages, an upper bound. Neighbours are counted within 1.32 times the cation's usual distance to its three nearest anions, and their means are over the cations. The mean bond length averages each kind of bond's median. The formation energy is from the elements' crystals and molecules, whose runs had their own cutoff and k-meshes, with no correction. The electrons' responses are plain r²SCAN's. The spectrum is of independent electrons on a finer mesh, with the empty bands raised by HSE06's shift. Tauc's line is fitted where α is 30,000 to 200,000 per cm, and no gap is given where it ends well below the cells' lowest transitions. The index is at 633 nm, from ε∞ in a finite field, with that spectrum's dispersion.", "check_against_measurements": {"summary": "Against measurements on dense films and bulk glasses of oxides and oxynitrides, this method's mean error, and its root-mean-square error in a change, were: density 1% low and 5% (45 cases); Young's modulus 18% low and 21% (29 cases); index 1% high and 3% (34 cases); dielectric constant κ 3% low and 37% (76 cases); Tauc gap 13% low and 23% (31 cases, and 1 with no value). Over amorphous materials of all sorts, they were 1% high and 2% for 50 bond lengths, and 1% high and 13% for 53 coordination numbers. No formation energy or thermal conductivity was compared.", "properties": {"density": {"bar": "met", "least_change_taken_as_resolved": "12%"}, "Young's modulus": {"bar": "missed, with an error in a change of 21% (23% among films), against a bar of 11% and 64% for predicting no change", "least_change_taken_as_resolved": "26%"}, "refractive index": {"bar": "missed, with an error in a change of 4.1% among films, against a bar of 3.5% and 19% for predicting no change", "least_change_taken_as_resolved": "7%"}, "dielectric constant κ": {"bar": "missed, with an error in a change of 37% (45% among films), against a bar of 15% and 90% for predicting no change", "least_change_taken_as_resolved": "57%"}, "Tauc gap": {"bar": "missed, with an error in a change of 23%, against a bar of 9% and 39% for predicting no change", "least_change_taken_as_resolved": "26%"}, "mean bond length": {"bar": "missed, with an error in a change of 2.7% among films, against a bar of 2% and 22% for predicting no change", "least_change_taken_as_resolved": "4%"}, "mean coordination number": {"bar": "missed, with an error in a change of 13% (15% among films), against a bar of 10% and 69% for predicting no change", "least_change_taken_as_resolved": "17%"}}}, "atoms_in_the_cell": {"Al": 28, "O": 62, "Ta": 8}, "density_g_per_cm3": 4.662, "youngs_modulus_gpa": 130.784, "mean_coordination": 4.75, "mean_bond_length_angstrom": 1.863, "formation_energy_ev_per_atom": -3.169, "bulk_modulus_gpa": 100.23, "shear_modulus_gpa": 50.987, "failures": [], "structure_from_the_learned_potential": {"cubic_cell_side_angstrom": 10.464, "positions_angstrom": {"Al": [[0.011, 1.311, 7.548], [4.278, 3.872, 2.249], [2.477, 9.48, 7.902], [1.489, 6.699, 9.119], [1.497, 0.538, 9.795], [6.579, 1.859, 9.266], [9.634, 7.255, 6.871], [7.873, 4.601, 7.716], [8.78, 10.031, 5.506], [4.868, 10.034, 2.988], [7.548, 5.673, 5.224], [7.265, 9.656, 1.161], [6.754, 9.146, 9.001], [2.5, 1.467, 1.776], [5.419, 3.372, 6.911], [8.789, 7.274, 2.409], [4.385, 10.423, 0.064], [3.742, 2.835, 9.713], [2.944, 0.105, 5.531], [2.051, 7.475, 5.509], [0.463, 5.271, 4.591], [1.605, 2.522, 4.083], [4.246, 5.604, 4.99], [9.104, 0.869, 0.047], [9.851, 4.508, 1.667], [4.344, 7.249, 7.746], [2.606, 3.259, 6.551], [4.525, 5.831, 0.14]], "O": [[8.721, 3.341, 2.253], [5.879, 6.048, 1.229], [7.006, 4.12, 6.053], [3.799, 0.288, 1.728], [8.98, 5.084, 9.13], [2.653, 7.761, 8.316], [7.613, 1.985, 4.231], [4.417, 10.327, 4.648], [0.512, 6.618, 5.826], [7.818, 6.378, 3.601], [7.284, 8.207, 2.174], [0.306, 0.229, 0.526], [4.969, 1.568, 9.964], [3.185, 6.616, 1.027], [4.814, 8.281, 2.948], [5.869, 6.342, 4.936], [8.865, 5.919, 1.201], [3.571, 6.786, 6.17], [9.894, 1.796, 9.161], [4.06, 4.105, 0.457], [3.79, 3.078, 7.985], [8.738, 0.389, 1.819], [5.537, 8.594, 7.663], [9.738, 10.073, 4.056], [3.737, 10.446, 7.12], [2.324, 6.83, 3.9], [1.978, 9.157, 5.955], [9.233, 1.116, 6.337], [6.596, 0.376, 8.173], [4.167, 4.103, 5.868], [1.749, 8.907, 1.943], [7.03, 9.877, 5.363], [2.399, 1.735, 5.456], [4.729, 6.075, 8.922], [5.644, 1.77, 6.253], [8.201, 6.194, 6.82], [0.566, 5.271, 2.772], [9.239, 8.852, 6.606], [7.633, 2.014, 0.214], [2.942, 9.982, 9.636], [6.326, 0.274, 2.287], [10.371, 7.32, 8.507], [0.777, 6.689, 0.28], [0.198, 3.774, 0.303], [7.631, 7.591, 9.303], [1.431, 5.034, 8.582], [1.151, 2.701, 7.584], [1.701, 4.119, 5.121], [10.334, 2.523, 4.376], [2.857, 2.898, 2.758], [8.037, 10.027, 9.996], [9.226, 3.507, 7.261], [1.288, 0.909, 2.913], [5.728, 9.321, 0.042], [9.397, 8.417, 0.899], [10.336, 7.825, 3.033], [9.21, 4.743, 4.868], [4.444, 5.308, 3.24], [5.782, 2.991, 2.342], [6.563, 3.429, 8.386], [1.033, 0.02, 8.149], [2.356, 1.946, 0.035]], "Ta": [[5.663, 10.428, 6.479], [0.013, 9.817, 2.397], [9.192, 7.031, 10.077], [1.698, 7.048, 2.077], [5.946, 6.832, 2.91], [8.839, 2.873, 5.343], [0.027, 3.819, 8.92], [7.368, 2.064, 2.304]]}}, "structure_relaxed_by_dft": {"cubic_cell_side_angstrom": 10.44, "positions_angstrom": {"Al": [[0.007, 1.302, 7.522], [4.254, 3.856, 2.235], [2.471, 9.459, 7.885], [1.5, 6.686, 9.116], [1.486, 0.549, 9.758], [6.563, 1.858, 9.239], [9.601, 7.254, 6.871], [7.851, 4.594, 7.709], [8.738, 10.009, 5.492], [4.852, 10.004, 2.974], [7.527, 5.662, 5.213], [7.259, 9.628, 1.154], [6.751, 9.134, 8.97], [2.478, 1.454, 1.773], [5.397, 3.374, 6.89], [8.777, 7.268, 2.415], [4.376, 10.398, 0.061], [3.729, 2.826, 9.686], [2.924, 0.111, 5.507], [2.045, 7.461, 5.512], [0.458, 5.271, 4.592], [1.599, 2.54, 4.079], [4.193, 5.606, 4.956], [9.09, 0.872, 0.052], [9.823, 4.498, 1.678], [4.346, 7.234, 7.73], [2.602, 3.264, 6.539], [4.545, 5.8, 0.118]], "O": [[8.675, 3.362, 2.271], [5.888, 6.022, 1.213], [6.995, 4.107, 6.033], [3.791, 0.292, 1.721], [8.962, 5.077, 9.121], [2.658, 7.744, 8.31], [7.586, 1.955, 4.223], [4.396, 10.304, 4.628], [0.497, 6.622, 5.821], [7.811, 6.372, 3.604], [7.266, 8.19, 2.183], [0.313, 0.222, 0.528], [4.954, 1.557, 9.928], [3.189, 6.583, 0.984], [4.782, 8.255, 2.922], [5.842, 6.316, 4.915], [8.853, 5.915, 1.209], [3.57, 6.788, 6.164], [9.888, 1.783, 9.144], [4.058, 4.089, 0.446], [3.778, 3.073, 7.963], [8.723, 0.412, 1.821], [5.533, 8.583, 7.649], [9.687, 10.009, 4.043], [3.727, 10.423, 7.096], [2.345, 6.779, 3.921], [1.962, 9.142, 5.941], [9.212, 1.117, 6.307], [6.602, 0.384, 8.143], [4.154, 4.11, 5.847], [1.77, 8.875, 1.952], [7.0, 9.832, 5.318], [2.397, 1.745, 5.446], [4.753, 6.039, 8.875], [5.631, 1.772, 6.235], [8.176, 6.187, 6.812], [0.574, 5.25, 2.773], [9.19, 8.856, 6.628], [7.617, 2.011, 0.208], [2.931, 9.965, 9.611], [6.314, 0.26, 2.278], [10.359, 7.302, 8.494], [0.77, 6.704, 0.291], [0.193, 3.762, 0.319], [7.626, 7.584, 9.277], [1.445, 5.024, 8.576], [1.148, 2.689, 7.565], [1.693, 4.126, 5.127], [10.308, 2.53, 4.345], [2.828, 2.896, 2.744], [8.032, 10.004, 9.969], [9.203, 3.498, 7.257], [1.286, 0.885, 2.923], [5.723, 9.302, 0.034], [9.369, 8.424, 0.937], [10.347, 7.774, 3.03], [9.191, 4.745, 4.865], [4.425, 5.289, 3.214], [5.739, 2.957, 2.33], [6.544, 3.427, 8.364], [1.021, 0.011, 8.121], [2.345, 1.948, 0.032]], "Ta": [[5.645, 10.402, 6.454], [0.02, 9.774, 2.389], [9.18, 7.02, 10.064], [1.726, 7.009, 2.083], [5.937, 6.813, 2.902], [8.808, 2.87, 5.325], [0.033, 3.805, 8.906], [7.343, 2.054, 2.297]]}}, "run_times": ["melt and quench on the learned potential PET-MAD-S 1.6 (with VASP's single points, to correct its pressure), 6 runs (98 to 99 atoms): 3,350 to 7,454 s each on 4 vCPUs (AMD EPYC, Intel Xeon).", "r²SCAN+rVV10 relaxation in VASP, 6 runs (98 to 99 atoms): 187 to 640 s each on 16 vCPUs (AMD EPYC, Intel Xeon).", "r²SCAN response to a field in VASP, 4 runs (98 to 99 atoms): 814 to 1,729 s each on 16 vCPUs (AMD EPYC, Intel Xeon).", "r²SCAN+rVV10 force constants in VASP, 4 runs (98 to 99 atoms): 382 to 727 s each on 16 vCPUs (AMD EPYC, Intel Xeon).", "r²SCAN+rVV10 elastic constants in VASP, 6 runs (98 to 99 atoms): 546 to 1,027 s each on 16 vCPUs (AMD EPYC, Intel Xeon).", "HSE06 levels in VASP, 4 runs (98 to 99 atoms): 101 to 215 s each on 16 vCPUs (Intel Xeon).", "r²SCAN optical spectrum in VASP, 4 runs (98 to 99 atoms): 309 to 785 s each on 16 vCPUs (AMD EPYC, Intel Xeon)."]}